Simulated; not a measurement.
{"formula": "C30H34N8O8", "space_group": "P-1", "property": "band gap", "method": {"name": "HSE06, without phonons or spin–orbit coupling, but for the values that name the coupling", "program": "dft", "known_error": ""}, "notes": ["Coordinates of k are in the reciprocal axes of the conventional cell."], "values": {"band_gap_eV": 3.52, "gap_type": "indirect, but nearly direct", "valence_top_at": "zone-boundary point k = (−0.5, 0.5, 0.5)", "conduction_bottom_at": "zone-boundary point k = (0, 0.5, 0)", "least_direct_gap_eV": 3.53, "least_direct_gap_at": "zone-boundary point k = (0, 0.5, 0)", "band_gap_with_spin_orbit_eV": 3.52}, "structure": {"cell": {"a": 6.533, "b": 7.796, "c": 15.21, "alpha": 96.65, "beta": 102.5, "gamma": 105.06}, "sites": [["C", "2i", 0.0028, 0.0472, 0.0471], ["C", "2i", 0.124, 0.5684, 0.1149], ["C", "2i", 0.2149, 0.9189, 0.9517], ["C", "2i", 0.22, 0.8225, 0.8611], ["C", "2i", 0.2244, 0.4337, 0.6584], ["C", "2i", 0.2435, 0.9237, 0.3077], ["C", "2i", 0.2577, 0.3216, 0.5886], ["C", "2i", 0.28, 0.8072, 0.2343], ["C", "2i", 0.3259, 0.5707, 0.0984], ["C", "2i", 0.3644, 0.5026, 0.3664], ["C", "2i", 0.4118, 0.3991, 0.2978], ["C", "2i", 0.4704, 0.7548, 0.4964], ["C", "2i", 0.468, 0.3543, 0.5754], ["C", "2i", 0.487, 0.2994, 0.8465], ["C", "2i", 0.49, 0.8208, 0.2225], ["H", "2i", -0.0253, 0.4687, 0.0734], ["H", "2i", 0.042, 0.9656, 0.0986], ["H", "2i", 0.0641, 0.4118, 0.6717], ["H", "2i", 0.0964, 0.8321, 0.6727], ["H", "2i", 0.0734, 0.9135, 0.3074], ["H", "2i", 0.135, 0.1751, 0.067], ["H", "2i", 0.1204, 0.2113, 0.5475], ["H", "2i", 0.1707, 0.8309, 0.5807], ["H", "2i", 0.2003, 0.472, 0.376], ["H", "2i", 0.1996, 0.1313, 0.4303], ["H", "2i", 0.2635, 0.8435, 1.0049], ["H", "2i", 0.2843, 0.2884, 0.2507], ["H", "2i", 0.3451, 0.0479, 0.968], ["H", "2i", 0.3362, 0.4723, 0.0443], ["H", "2i", 0.3251, 0.2949, 0.8552], ["H", "2i", 0.3679, 0.6751, 0.8009], ["H", "2i", 0.3696, 0.0784, 0.7312], ["O", "2i", 0.0699, 0.8677, 0.6129], ["O", "2i", 0.0904, 0.8203, 0.7888], ["O", "2i", 0.2765, 0.7359, 0.4944], ["O", "2i", 0.375, 0.743, 0.8666], ["N", "2i", 0.0982, 0.6835, 0.1805], ["N", "2i", 0.3601, 0.1276, 0.4379], ["N", "2i", 0.3859, 0.5701, 0.714], ["N", "2i", 0.4079, 0.0282, 0.3706]], "relaxed_in": "r²SCAN+rVV10", "starting_structure": "a measured one from the Crystallography Open Database"}, "ground_state": {"method": "r²SCAN+rVV10", "program": "dft", "energy_above_hull_meV_per_atom": 207, "band_gap_eV": 2.74, "magnetic_order": "none"}, "notes_on_the_results": {"notes": ["Spin–orbit coupling doesn't change the gap in r²SCAN on this structure, and so is taken not to change HSE06's."]}, "run_times": {"this_property": ["HSE06 single point with band energies (80 atoms, 12 k-points, bands at 6 k-points): 36 s on 32 vCPUs (Intel Xeon).", "r²SCAN single point, 2 runs (80 atoms): 12 s (18 k-points) and 26 s (72 k-points) on 16 vCPUs (AMD EPYC).", "r²SCAN single point with band energies, 2 runs (80 atoms, 18 k-points): 26 s (bands at 70 k-points) and 28 s (bands at 54 k-points) on 16 vCPUs (AMD EPYC).", "r²SCAN+SOC single point with band energies (80 atoms, 18 k-points, with a search for the band edges over many further k-points): 47 s on 16 vCPUs (AMD EPYC).", "Together these used 56 vCPU-minutes.", "Of these, the runs added for a study of the band edges with spin–orbit coupling (methods run: r²SCAN, r²SCAN+SOC) used 37 vCPU-minutes.", "A calculation may also rest on runs that weren't added for it."]}}